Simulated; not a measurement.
{"formula": "GeTe", "space_group": "R3m", "property": "a dopant's or impurity's charge states, levels and formation energy", "of": {"defect": "Sn on Te's site"}, "series": ["Guests on Te's site in GeTe (R3m)", "Sn on Te's site in different crystals"], "results": {"r²SCAN+rVV10": {"method": {"name": "r²SCAN+rVV10 supercell at one k-point, searched from several starting structures in PBEsol, corrected for its size, and set against HSE06's band edges, with the energies of the states that are stable or nearly so from a larger supercell of 100 atoms at four k-points", "program": "VASP 6.6.1 for the supercells and the alignment of the band edges, and our DFT code for the host's permittivities, gap in HSE06 and competing phases, with our own scripts for the search, the relaxations and the size correction", "known_error": "As it's run here, against 16 measured levels of s and p elements on a site (12 in Si or Ge), this method was 0.09 eV off on average, or 7% of the gap (34% at worst), where guessing mid-gap is 31% off. That passed our mark. It gave no value for 2 more. For impurities of all sorts it missed our pass mark in Ge, since it lacked over a fifth of the levels and it often mistook the change from one guest to another: 29 levels were 24% of the gap off on average, and mostly too high. The tests of the method as it's run here weren't blind: the calculation, and our rules for which values count, were refined after results on those cases had been seen, though nothing was fitted to them. Formation energies were checked only for 8 interstitial 3d metals in Si, and were 0.43 eV (16%) from measured ones on average, and mostly too low.", "formation_energies": "They are VASP's, all raised by 0.01 eV, which is our DFT code's difference from it on single points at a charge of −2, each with its own elements. That is because VASP's PAW files here are lighter."}, "values": {"host_band_gap_in_HSE06_eV": 0.72, "stable_charges": [0, -1, -2], "transition_levels": [{"charges": "0/-1", "rests_on": "a hydrogen-like model with r²SCAN's band mass", "above_valence_band_eV": 0.0, "below_conduction_band_eV": 0.72, "kind": "shallow acceptor"}, {"charges": "-1/-2", "rests_on": "a hydrogen-like model with r²SCAN's band mass", "above_valence_band_eV": 0.0, "below_conduction_band_eV": 0.72, "kind": "shallow acceptor"}], "formation_energy_with_fermi_level_at_valence_band_top_eV": {"0": 2.0, "-1": 2.0, "-2": 2.0}, "formation_energy_with_fermi_level_in_mid_gap_eV": 1.28, "growth_for_these_energies": {"favours_the_defect": "most", "chemical_potentials_from_elements_at_0_K_eV": {"Sn": -0.55, "Te": -0.08}, "in_equilibrium_with": ["elemental Ge", "solid SnGeTe₃ from Alexandria"]}}, "bader_charges": {"method": "Bader's partition of r²SCAN+rVV10's density in our DFT code, on VASP's structures and spins, in units of e. They are usually much smaller than formal charges.", "by_the_cell's_charge": {"−2": {"guest": -0.03, "atom_that_it_replaces": -0.39, "nearest_neighbours": [{"element": "Ge", "count": 6, "mean_charge": 0.23, "in_the_perfect_crystal": 0.39}]}}}, "second_code": {"method": "Our DFT code repeated the stable states in r²SCAN+rVV10 as single points on VASP's structures and spins, with its own PAW files and its own energies of the elements. It then searched each for a lower electronic state, with the spin free and the atoms held. The structures, the band edges, any change in a larger supercell and any hydrogen-like estimate are taken from the first calculation, so those aren't checked.", "formation_energy_from_the_elements_in_mid_gap": {"VASP_eV": 0.81, "dft_eV": 0.82, "difference_as_percent": 1.1}, "search_by_charge": {"−2": "It found no state more than 0.05 eV lower."}}}, "HSE06": {"method": {"name": "HSE06 supercell at one k-point, with the atoms relaxed from where r²SCAN+rVV10 left them after a search in PBEsol, and corrected for its size, with r²SCAN+rVV10's changes of energy in a larger supercell of 100 atoms at four k-points", "program": "Our DFT code, after the semilocal runs in VASP 6.6.1, with our own scripts for the search, the relaxations and the size correction", "known_error": "As it's run here, against 18 measured levels of s and p elements on a site (13 in Si or Ge), this method was 0.08 eV off on average, or 9% of the gap (36% at worst), and mostly too high, where guessing mid-gap is 32% off. That passed our mark. For impurities of all sorts it missed our pass mark in Ge, since it lacked over a fifth of the levels and it often mistook the change from one guest to another: 30 levels were 24% of the gap off on average, and mostly too high. The tests of the method as it's run here weren't blind: the calculation, and our rules for which values count, were refined after results on those cases had been seen, though nothing was fitted to them."}, "values": {"host_band_gap_eV": 0.72, "stable_charges": [0, -1, -2], "transition_levels": [{"charges": "0/-1", "above_valence_band_eV": 0.03, "below_conduction_band_eV": 0.69, "doubt": "Its hole may be widely spread, which in so small a cell makes it too deep"}, {"charges": "-1/-2", "above_valence_band_eV": 0.03, "below_conduction_band_eV": 0.69, "doubt": "Its hole may be widely spread, which in so small a cell makes it too deep"}]}}, "DD-RSH-CAM": {"method": {"name": "DD-RSH-CAM supercell at one k-point, with the atoms relaxed from where r²SCAN+rVV10 left them after a search in PBEsol, and corrected for its size, with r²SCAN+rVV10's changes of energy in a larger supercell of 100 atoms at four k-points", "program": "Our DFT code, after the semilocal runs in VASP 6.6.1, with our own scripts for the search, the relaxations and the size correction", "known_error": "As it's run here, against 16 measured levels of s and p elements on a site (13 in Si or Ge), this method was 0.10 eV off on average, or 10% of the gap (42% at worst), and mostly too high, where guessing mid-gap is 31% off. That passed our mark. It gave no value for 2 more. For impurities of all sorts it missed our pass mark in Ge, since it lacked over a fifth of the levels and it often mistook the change from one guest to another: 30 levels were 23% of the gap off on average, and mostly too high. The tests of the method as it's run here weren't blind: the calculation, and our rules for which values count, were refined after results on those cases had been seen, though nothing was fitted to them."}, "values": {"host_band_gap_eV": 0.54, "stable_charges": [0, -1, -2], "transition_levels": [{"charges": "0/-1", "rests_on": "a hydrogen-like model with r²SCAN's band mass", "above_valence_band_eV": 0.0, "below_conduction_band_eV": 0.54, "kind": "shallow acceptor"}, {"charges": "-1/-2", "rests_on": "a hydrogen-like model with r²SCAN's band mass", "above_valence_band_eV": 0.0, "below_conduction_band_eV": 0.54, "kind": "shallow acceptor"}]}}}, "agreement": "The functionals r²SCAN+rVV10, HSE06 and DD-RSH-CAM agree that this defect can turn negative (an acceptor level), and that it is stable at a charge of 0, −1 and −2. A level counts here however deep it is, and needn't dope the crystal. Of the levels that can be compared, (0/−1) differs most: r²SCAN+rVV10, HSE06 and DD-RSH-CAM put it 0%, 4% and 0% of the way up their gaps, and differ by 4% of the gap. In r²SCAN+rVV10 and DD-RSH-CAM it is taken as shallow, with a hydrogen-like model's depth. These results aren't independent: the hybrids start from r²SCAN+rVV10's structures and spins, or from each other's, and try no other charge, and r²SCAN+rVV10 takes HSE06's band edges.", "formation_energy_from_the_elements_in_mid_gap": {"about": "The guest comes from its element at 0 K, and any atom that it replaces returns to its own, so no compound limits their chemical potentials. The Fermi level is in the middle of HSE06's gap, and each method has its own lowest charge there. The elements have r²SCAN's structures and magnetic orders in each method, but for weak moments and moves worth under 0.05 eV, and any change that r²SCAN found in a larger supercell is added in each. Unless it's noted otherwise, the r²SCAN and rev-vdW-DF2 values are VASP's, shifted by our DFT code's difference from it on single points in r²SCAN. The HSE06 value comes from the same code and supercells as its levels, with no dispersion forces. The rev-vdW-DF2 value comes from single points in VASP on r²SCAN's structures and spins, at each charge within 0.5 eV of the lowest in r²SCAN. HSE06's and rev-vdW-DF2's formation energies haven't been checked against measurements.", "r²SCAN+rVV10": {"program": "VASP, shifted towards our DFT code", "charge": -2, "energy_eV": 0.82}, "HSE06": {"program": "our DFT code", "charge": -2, "energy_eV": 0.92, "by_charge_with_fermi_level_at_valence_band_top_eV": {"0": 1.59, "−1": 1.61, "−2": 1.64}}, "rev-vdW-DF2": {"program": "VASP, shifted towards our DFT code", "charge": -2, "energy_eV": 0.74}, "agreement": {"on_the_sign": "they agree", "spread_eV": 0.18, "spread_as_percent_of_the_mean_size": 22}}, "explaining_quantities": {"about": "These are for the first supercell, and the charges that came out stable, except those whose energy is only an estimate. Each functional relaxes from the last one's structure, and stops once it's predicted to gain under 8 meV more (16 in r²SCAN, after its first step), so distances may be a few hundredths of an Å off its own minimum, or still the last one's. One k-point can split bonds that should be equal, by as much as 6% for a soft centre in a narrow gap, and so a splitting of that size doesn't show a real distortion. A guest's move off its site may be false too. Orbitals are Kohn–Sham ones at the supercell's one k-point, which misses the band edges, and count from that functional's own valence-band top with no correction for the cell's charge, so they aren't transition levels. The nearest atoms needn't all be bonded.", "host_band_edges_on_r²SCAN+rVV10's_structure_with_the_mean_potentials_aligned": {"r²SCAN+rVV10": {"valence_band_top_eV": 0.0, "conduction_band_bottom_eV": 0.52}, "HSE06": {"valence_band_top_eV": -0.11, "conduction_band_bottom_eV": 0.61}}, "host_static_permittivity_in_r²SCAN_principal_values": [39.2, 105.8, 105.8], "r²SCAN+rVV10": {"moments_and_shares": "within VASP's atomic spheres", "nearest_atoms_of_the_replaced_atom_Å": {"Ge": [2.8, 2.86, 2.86, 3.17, 3.18, 3.23]}, "by_charge": {"-2": {"no_atom_moved_in_this_functional": true, "nearest_atoms_Å": {"Ge": [2.73, 2.77, 2.77, 2.88, 2.96, 2.96]}, "guest_off_its_site_Å": 0.09, "largest_move_of_a_host_atom_Å": 0.28, "the_cell's_moment_μB": 0, "highest_filled_orbital": {"eV": -0.23, "percent_on_the_guest": 12}, "lowest_empty_orbital": {"eV": 0.87, "percent_on_the_guest": 1}}}}, "HSE06": {"moments_and_shares": "Hirshfeld's and Voronoi's, in our DFT code", "nearest_atoms_of_the_replaced_atom_Å": {"Ge": [2.8, 2.86, 2.86, 3.18, 3.18, 3.23]}, "by_charge": {"0": {"nearest_atoms_Å": {"Ge": [2.8, 2.8, 2.92, 3.0, 3.0, 3.47]}, "guest_off_its_site_Å": 0.34, "largest_move_of_a_host_atom_Å": 0.32, "the_cell's_moment_μB": 0, "highest_filled_orbital": {"eV": -0.32, "percent_on_the_guest": 9}, "lowest_empty_orbital": {"eV": 0.47, "percent_on_the_guest": 20}}, "-1": {"nearest_atoms_Å": {"Ge": [2.77, 2.78, 2.77, 3.01, 3.01, 3.06]}, "guest_off_its_site_Å": 0.1, "largest_move_of_a_host_atom_Å": 0.15, "the_cell's_moment_μB": 1, "moment_on_the_guest_μB": 0.18, "highest_filled_orbital": {"eV": -0.26, "percent_on_the_guest": 11}, "lowest_empty_orbital": {"eV": 0.16, "percent_on_the_guest": 15}}, "-2": {"nearest_atoms_Å": {"Ge": [2.74, 2.78, 2.78, 2.86, 2.94, 2.95]}, "guest_off_its_site_Å": 0.11, "largest_move_of_a_host_atom_Å": 0.3, "the_cell's_moment_μB": 0, "highest_filled_orbital": {"eV": -0.29, "percent_on_the_guest": 11}, "lowest_empty_orbital": {"eV": 1.12, "percent_on_the_guest": 1}}}}, "DD-RSH-CAM": {"moments_and_shares": "Hirshfeld's and Voronoi's, in our DFT code", "nearest_atoms_of_the_replaced_atom_Å": {"Ge": [2.81, 2.87, 2.87, 3.17, 3.17, 3.22]}, "by_charge": {"-2": {"no_atom_moved_in_this_functional": true, "nearest_atoms_Å": {"Ge": [2.74, 2.78, 2.78, 2.87, 2.95, 2.95]}, "guest_off_its_site_Å": 0.09, "largest_move_of_a_host_atom_Å": 0.28, "the_cell's_moment_μB": 0, "highest_filled_orbital": {"eV": -0.28, "percent_on_the_guest": 11}, "lowest_empty_orbital": {"eV": 0.88, "percent_on_the_guest": 0}}}}}, "structure": {"host": {"relaxed_in": "r²SCAN+rVV10", "relaxed_by": "our DFT code", "cell": {"a": 4.171, "c": 10.808}, "sites": [["Ge", "3a", 0, 0, 0], ["Te", "3a", 0, 0, 0.4678]], "starting_structure": "a calculated one from the Materials Project"}, "defect_in_r²SCAN+rVV10": {"supercell_vectors_Å": [[0.0, 0.0, -10.808], [10.428, 6.021, -3.603], [0.0, -12.042, -3.603]], "the_16_nearest_atoms_from_the_guest_by_charge_Å": {"-2": [["Ge", 1.98, 1.14, -1.49], ["Ge", -0.05, -2.34, -1.5], ["Ge", -2.04, 1.13, -1.5], ["Ge", -1.9, -1.09, 1.87], ["Ge", 1.96, -1.13, 1.9], ["Ge", 0.0, 2.27, 1.91], ["Te", 2.1, -3.59, -0.08], ["Te", -2.06, 3.62, -0.08], ["Te", -4.17, 0.0, -0.06], ["Te", -2.09, -3.61, -0.06], ["Te", 2.09, 3.62, -0.07], ["Te", 4.19, 0.0, -0.07], ["Te", 0.03, -2.4, 3.5], ["Te", -2.07, 1.23, 3.5], ["Te", 2.12, 1.23, 3.49], ["Te", -2.04, -1.18, -3.7]]}}}, "notes": {"on all the methods": ["Charges from +2 to −2 were calculated, in a supercell of 50 atoms whose images lie 10.8 Å apart. There, at one mean-value k-point, away from Γ, VASP relaxed 57 defect structures with PBEsol, and then, with r²SCAN+rVV10, the best at each charge that the defect held. A relaxation stops, often at its first step in the second functional, once it is predicted to gain under 4 meV more in the first or 8 meV in the second (16 after its first step), and that gain is counted. One that runs out of steps may have up to 50 meV left. The size correction (after Kumagai and Oba) uses a static permittivity of 39 to 106 by axis. Of the structures in PBEsol, 20 began from random distortions, at charges of 0, −1 and −2. Where PBEsol left other forms near the best there, the lowest few were relaxed in r²SCAN+rVV10 too. Last, six in PBEsol began from the best structure of a nearby charge. That stage found no clearly lower state that is counted.", "Only the nearest neighbours are listed, so longer bonds may be left out.", "Every value leaves out spin–orbit coupling, which in r²SCAN+rVV10 narrows the host's gap by 0.10 eV (20%).", "The host was relaxed with its symmetry kept. On a coarser k-mesh that both codes took, VASP's gap with the supercell's PAW files differs from our DFT code's in HSE06 by −0.020 eV (−2.7%), and in DD-RSH-CAM by +0.030 eV (+5.5%).", "DD-RSH-CAM's share of exact exchange comes from the electronic permittivity in r²SCAN, and wasn't made self-consistent. Fitted to the screening in the random-phase approximation on r²SCAN's bands, its inverse range is 1.21 Å⁻¹.", "The search can still miss a lower structure. In 91 settled defects of a random sample, twelve further random starting structures at each charge that they held lowered the least energy at some Fermi level by over 0.1 eV in 11, in r²SCAN's first supercell. The median of those falls was 0.4 eV (17% of the gap), and the largest 1.9 eV. Counting unstable charges too, 27 of 424 states fell by over 0.1 eV. This record's values include no such further random structures.", "To scale any error here, 0.1 eV is 14% of this crystal's gap in HSE06. The tests and other runs of ours that the methods' notes cite mostly used earlier builds of the programs."], "on r²SCAN+rVV10": ["Aligned by the mean electrostatic potential, HSE06's valence-band top lies 0.11 eV below r²SCAN+rVV10's, and its conduction-band bottom 0.09 eV above r²SCAN+rVV10's, whose gap is 0.52 eV with the supercell's settings. Unless it is said below, a deep level stays put while those edges move, so its depth changes by that edge's shift.", "With r²SCAN+rVV10, VASP also relaxed the states that are stable or nearly so in a larger supercell, of 100 atoms whose images lie 14.0 Å apart, and corrected them likewise. That changed their energies by −0.02 eV at 0, +0.05 eV at −1 and +0.09 eV at −2. In that cell they and the perfect crystal were last relaxed with four k-points in place of one, which by itself changed their energies by up to 0.02 eV, except that a state with a trapped or a widely spread carrier kept one, and takes that change from a state without it. One k-point had distorted the perfect crystal there, by 0.06 Å (root mean square), which the four undid. The first supercell keeps such a distortion, of 0.04 Å in r²SCAN+rVV10, so its structures are less sure. The results include those changes, while the structures are the first cell's. Any other charge takes the change of the nearest one that was repeated. Counting from the valence-band top, the first cell alone gave (0/−1) shallow, under 0.01 eV from the valence-band top by a hydrogen-like model; (−1/−2) shallow, under 0.01 eV from the valence-band top by a hydrogen-like model.", "The level (0/−1) is shallow: no deeper state of its hole was found by a search that began in PBEsol, and a hydrogen-like model with a calculated band mass of 0.18 free-electron masses binds it by under 0.01 eV. The level (−1/−2) is shallow: no deeper state of its hole was found by a search that began in PBEsol, and a hydrogen-like model with a calculated band mass of 0.18 free-electron masses binds it by under 0.01 eV.", "At a charge of −2, it has 6 Ge at 2.73 to 2.96 Å, where Te had 6 Ge at 2.81 to 3.23 Å.", "With the Fermi level at the valence-band top, the formation energy is 2.70 eV at a charge of +2 and 2.43 eV at +1. By these runs those charges are never stable, and in a larger cell the defect may not keep them.", "The chemical potentials rest on energies at 0 K in r²SCAN+rVV10, by our DFT code, of the elements, the host and any competing phases, each relaxed within its symmetry and searched for lower magnetic states in small cells. Those phases were picked from lists of known and predicted crystals by earlier calculations and learned potentials' estimates, so one may have been missed. Unmeasured cells that seem to be only the host with a little of the guest weren't counted.", "The potentials depend on a compound of which our lists have no measured structure. If it isn't really so stable, the defect would usually cost less."], "on HSE06": ["Our DFT code then relaxed the perfect cell and five of the defect's structures in HSE06, on the same lattice but without dispersion forces. The perfect cell's atoms moved by up to 0.01 Å, which gained 0.01 eV, and the defect's structures were given the same moves beforehand. The valence-band top and the gap of 0.72 eV are HSE06's by our DFT code for the crystal's own cell, whose atoms were relaxed likewise, but on a k-mesh and with its symmetry kept. That hardly changed the gap.", "A carrier is widely spread in the hybrid. In so small a cell such a hole's exchange with itself and the size correction tend to make its level too deep, and it may really be shallow.", "At each structure's end our DFT code searched for a lower electronic state, with the net spin free. The atoms were held in that search, so it can miss a state that is lower only once they have moved. For the states that count it found none more than 0.03 eV lower.", "With r²SCAN+rVV10, VASP also relaxed the states that are stable or nearly so in a larger supercell, of 100 atoms whose images lie 14.0 Å apart, and corrected them likewise. That changed their energies by −0.02 eV at 0, +0.05 eV at −1 and +0.09 eV at −2. In that cell they and the perfect crystal were last relaxed with four k-points in place of one, which by itself changed their energies by up to 0.02 eV, except that a state with a trapped or a widely spread carrier kept one, and takes that change from a state without it. One k-point had distorted the perfect crystal there, by 0.06 Å (root mean square), which the four undid. The first supercell keeps such a distortion, of 0.04 Å in r²SCAN+rVV10, so its structures are less sure. HSE06 wasn't run in that cell, and its energies at those charges are given the same changes. Any other charge takes the change of the nearest one that was repeated.", "As the Fermi level rises through the gap, the defect's charge goes from 0 to −1, then −2. (0/−1) lies 0.03 eV above the valence-band top and 0.69 eV below the conduction-band bottom. (−1/−2) lies 0.03 eV above the valence-band top and 0.69 eV below the conduction-band bottom. No positive state was found to be stable in the gap (though the crossing (+1/0) lies only 0.20 eV inside the valence band).", "Counting from the valence-band top, the study from r²SCAN+rVV10's energies, in the same gap, has (0/−1) shallow, under 0.01 eV from the valence-band top by a hydrogen-like model; (−1/−2) shallow, under 0.01 eV from the valence-band top by a hydrogen-like model.", "At a charge of −2, it has 6 Ge at 2.74 to 2.95 Å, where Te had 6 Ge at 2.81 to 3.24 Å. At a charge of −1, with one unpaired electron and 37% of the atoms' spin on one Ge and one Sn, it has 6 Ge at 2.77 to 3.06 Å, where Te had 6 Ge at 2.81 to 3.24 Å. At a charge of 0, it has 5 Ge at 2.80 to 3.00 Å, where Te had 6 Ge at 2.81 to 3.24 Å (of which 1 Ge is now 3.47 Å away), and lies 0.3 Å off the site.", "The defect's own relaxation in HSE06 gained 0.02 eV at +2, 0.01 eV at +1, 0.01 eV at 0, 0.01 eV at −1 and 0.01 eV at −2. At a charge of −1 a carrier has a wide orbital, which in so small a cell gains up to 0.10 eV too much by exchange with itself, so it may be bound that much less.", "The charge −1 is stable by only 0.01 eV, which is within this method's error, so it may not be stable at all."], "on DD-RSH-CAM": ["Our DFT code then relaxed the perfect cell and five of the defect's structures in DD-RSH-CAM, on the same lattice but without dispersion forces. The perfect cell's atoms moved by up to 0.01 Å, which gained 0.01 eV, and the defect's structures were given the same moves beforehand. The valence-band top and the gap of 0.54 eV are DD-RSH-CAM's by our DFT code for the crystal's own cell, whose atoms were relaxed likewise, but on a k-mesh and with its symmetry kept. That narrowed the gap by 0.01 eV. DD-RSH-CAM's share of exact exchange falls from 100% at short range to 3% at long range, which is the inverse of the crystal's electronic permittivity, and is half way between at 0.4 Å.", "At each structure's end our DFT code searched for a lower electronic state, with the net spin free. The atoms were held in that search, so it can miss a state that is lower only once they have moved. For the states that count it found none more than 0.03 eV lower.", "With r²SCAN+rVV10, VASP also relaxed the states that are stable or nearly so in a larger supercell, of 100 atoms whose images lie 14.0 Å apart, and corrected them likewise. That changed their energies by −0.02 eV at 0, +0.05 eV at −1 and +0.09 eV at −2. In that cell they and the perfect crystal were last relaxed with four k-points in place of one, which by itself changed their energies by up to 0.02 eV, except that a state with a trapped or a widely spread carrier kept one, and takes that change from a state without it. One k-point had distorted the perfect crystal there, by 0.06 Å (root mean square), which the four undid. The first supercell keeps such a distortion, of 0.04 Å in r²SCAN+rVV10, so its structures are less sure. DD-RSH-CAM wasn't run in that cell, and its energies at those charges are given the same changes. Any other charge takes the change of the nearest one that was repeated.", "As the Fermi level rises through the gap, the defect's charge goes from 0 to −1, then −2. (0/−1) is shallow: no deeper state of its hole was found, and a hydrogen-like model with a calculated band mass of 0.18 free-electron masses binds it by under 0.01 eV. (−1/−2) is shallow: no deeper state of its hole was found, and a hydrogen-like model with a calculated band mass of 0.18 free-electron masses binds it by under 0.01 eV. No positive state was found to be stable in the gap (though the crossing (+1/−2) lies only 0.11 eV inside the valence band).", "Counting from the valence-band top, the study from r²SCAN+rVV10's energies, in HSE06's gap of 0.7 eV, has (0/−1) shallow, under 0.01 eV from the valence-band top by a hydrogen-like model; (−1/−2) shallow, under 0.01 eV from the valence-band top by a hydrogen-like model.", "At a charge of −2, it has 6 Ge at 2.74 to 2.95 Å, where Te had 6 Ge at 2.82 to 3.22 Å.", "The defect's own relaxation in DD-RSH-CAM gained 0.01 eV at +2, 0.01 eV at +1, 0.01 eV at 0, 0.00 eV at −1 and 0.00 eV at −2.", "A shallow level's depth isn't the hybrid's own, since the model takes the mass and permittivity that the study in r²SCAN used."]}, "run_times": ["HSE06 single point, with a search for lower states, in our DFT code (50 atoms): 167 s on 8 vCPUs (AMD EPYC).", "HSE06 relaxation, with a search for lower states, in our DFT code (50 atoms): 144 s on 8 vCPUs (AMD EPYC).", "HSE06 band edges of the host in our DFT code (2 atoms): 6 s on 16 vCPUs (AMD EPYC).", "HSE06 relaxation of the host's own cell in our DFT code (2 atoms): 12 s on 8 vCPUs (AMD EPYC).", "HSE06 band edges of the host in our DFT code (2 atoms): 37 s on 8 vCPUs (Intel Xeon).", "HSE06 relaxation, with a search for lower states, in our DFT code, 5 runs (50 atoms): 12 to 26 s each on one H200.", "DD-RSH-CAM single point, with a search for lower states, in our DFT code (50 atoms): 220 s on 8 vCPUs (AMD EPYC).", "DD-RSH-CAM relaxation, with a search for lower states, in our DFT code (50 atoms): 124 s on 8 vCPUs (AMD EPYC).", "DD-RSH-CAM band edges of the host in our DFT code (2 atoms): 9 s on 16 vCPUs (AMD EPYC).", "DD-RSH-CAM relaxation of the host's own cell in our DFT code (2 atoms): 9 s on 8 vCPUs (AMD EPYC).", "DD-RSH-CAM band edges of the host in our DFT code (2 atoms): 42 s on 8 vCPUs (Intel Xeon).", "DD-RSH-CAM relaxation, with a search for lower states, in our DFT code, 5 runs (50 atoms): 18 to 25 s each on one H200.", "HSE06 single point of a reference in our DFT code, 2 runs (2 to 3 atoms): 12 to 22 s each on 8 vCPUs (AMD EPYC).", "r²SCAN+rVV10 single point, with a search for lower states, in our DFT code, 2 runs (50 atoms): 60 to 101 s each on 8 vCPUs (Intel Xeon).", "r²SCAN+rVV10 single point of a reference in our DFT code, 2 runs (2 to 3 atoms): 7 to 9 s each on 8 vCPUs (Intel Xeon)."]}